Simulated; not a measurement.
{"formula": "Sm2Zn(SO4)2(TeO3)2", "space_group": "P-1", "property": "orbital make-up of the electronic states", "method": {"name": "r²SCAN, with Löwdin's projections of the states", "program": "our DFT code", "known_error": "In our tests on 61 crystals, our DFT code and VASP agreed within 0.05 eV on a centre and 1 point on a share nine times in ten, but another choice of orbitals often changes a share by 10 to 60% of itself, and typically moves a centre by 0.1 eV, or by 0.3 for an early metal's d and 0.7 for a metal's p."}, "notes": ["Our DFT code projects the states on free atoms' orbitals, made orthogonal by Löwdin's method, and our own script averages over energy, so counts and shares are approximate.", "A shell's centre is the mean energy of the middle 80% of its filled states, over all its element's atoms, and its marks are the means around their 10% and 90% points. Its count includes its share of the bonds, so a formally empty shell has one too.", "What a shell has below the lowest energy that is counted, as in the 2s bands of N, O and F, is left out, so its count can be short.", "In our tests against measurement (in arXiv:1505.05245 and arXiv:2007.11150), r²SCAN put the d states of Zn and Cd 1.6 to 3.2 eV too high.", "Energies are from the valence-band top, and states are counted down to −12 eV, or −17 for Zn 3d and Te 5s. A shell may have gaps between its marks, so its centre is a mean and needn't be a level. Weight in a distant band can pull a mark far out, and the centre too.", "The shares of the highest filled and the lowest empty state are means over any states that are degenerate with them. Those within 0.3 eV can differ, since a flatter band nearby can outweigh that state.", "The rest of the states lies in shells that aren't named, such as most elements' outer s, or in no orbital, as between the atoms. Most metals' empty p shells aren't projected on, so their neighbours' counts and shares take in part of that weight.", "The d shell of Sm is wide enough to take in part of the neighbours' states, so its weight in the filled states can be too high.", "These states are calculated without spin–orbit coupling, which would split Te 5p.", "The remaining notes are on the crystal's structure and ground state.", "Sm is calculated as trivalent, with its 4f electrons held in the core, so their moment and levels are left out. Its PAW file is pslibrary's, regenerated with an added f projector that was set by agreement with VASP.", "Sm's empty 4f level may really lie below the conduction band, and narrow the gap.", "The gap in r²SCAN is usually too narrow, unless a real 4f level lies inside it.", "The ground state's values with spin–orbit coupling are our DFT code's without it, plus the changes that VASP finds in r²SCAN, since our DFT code can't add it with our PAW files that hold 4f electrons in the core."], "values": {"filled_shells": {"Sm 5d": {"electrons_per_atom": 1.1, "centre_eV": -3.47, "lower_mark_eV": -7.3, "upper_mark_eV": -1.1}, "Zn 3d": {"electrons_per_atom": 9.9, "centre_eV": -3.92, "lower_mark_eV": -5.0, "upper_mark_eV": -1.7}, "Te 5s": {"electrons_per_atom": 1.3, "centre_eV": -7.74, "lower_mark_eV": -9.5, "upper_mark_eV": -0.8}, "Te 5p": {"electrons_per_atom": 1.9, "centre_eV": -3.82, "lower_mark_eV": -5.4, "upper_mark_eV": -0.9}, "S 3p": {"electrons_per_atom": 1.2, "centre_eV": -6.52, "lower_mark_eV": -7.2, "upper_mark_eV": -4.2}, "O 2p": {"electrons_per_atom": 4.9, "centre_eV": -2.78, "lower_mark_eV": -6.7, "upper_mark_eV": -0.7}}, "shares_within_0.3_eV_of_the_valence_band_top_percent": {"O 2p": 78, "Zn 3d": 17, "Sm 5d": 1, "Te 5s": 1, "Te 5p": 1, "the rest": 2}, "shares_within_0.3_eV_of_the_conduction_band_bottom_percent": {"Te 5p": 55, "O 2p": 18, "Sm 5d": 12, "the rest": 14}, "shares_of_the_highest_filled_state_percent": {"O 2p": 81, "Zn 3d": 17, "the rest": 2}, "shares_of_the_lowest_empty_state_percent": {"Te 5p": 57, "O 2p": 15, "Sm 5d": 15, "the rest": 13}}, "structure": {"cell": {"a": 5.314, "b": 7.912, "c": 8.184, "alpha": 64.3, "beta": 73.12, "gamma": 85.99}, "sites": [["Sm", "2i", 0.0834, 0.2507, 0.5168], ["Zn", "1a", 0, 0, 0], ["Te", "2i", 0.4815, 0.7312, 0.1573], ["S", "2i", 0.2312, 0.7521, 0.7529], ["O", "2i", 0.0964, 0.5918, 0.7591], ["O", "2i", 0.1256, 0.774, 0.929], ["O", "2i", 0.1786, 0.9205, 0.5893], ["O", "2i", 0.2497, 0.9241, 0.1628], ["O", "2i", 0.2542, 0.5647, 0.3911], ["O", "2i", 0.2813, 0.1908, 0.7543], ["O", "2i", 0.4835, 0.2707, 0.281]], "relaxed_in": "r²SCAN", "starting_structure": "a calculated one from the Materials Project"}, "ground_state": {"method": "r²SCAN", "program": "our DFT code", "energy_above_hull_meV_per_atom": 0, "magnetic_order_without_4f_moments": "none"}, "run_times": {"this_property": ["Our DFT code, r²SCAN single point with density of states (21 atoms, 80 k-points, 704-point k-mesh for the density of states): 68 s on 16 vCPUs (AMD EPYC)."]}}